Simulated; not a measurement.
{"material": "amorphous Al₀.₉In₀.₁O₁.₅ on GaN", "family": "amorphous insulators on GaN and silicon carbide", "design": {"channel": "GaN", "host": "Al", "guest": "In", "share": 0.1, "nitrogen": 0}, "what": "one cell of amorphous Al₀.₉In₀.₁O₁.₅", "formula": "Al45In5O75", "method": "Quenched from the melt with the learned potential PET-MAD, which also gave the vibrations, and relaxed with its cell in r²SCAN (our DFT code). The gap with vibrations is from one snapshot, so its difference from the gap at rest is noisy. A gap is at Γ. It passes over one filled level for every 20 anions, and up to as many empty ones that are spread over fewer than ten atoms. Our DFT code is version 0.2.0, and VASP is version 6.6.1, in our patched build r10. PET-MAD gives forces in two ways, as the gradient of its energy and by a quicker direct prediction, which needn't agree with it. This cell was quenched with the gradient, and the glasses in the method's own check against measurements with the direct forces. The optical permittivity is from r²SCAN in VASP.", "check_against_measurements": {"summary": "Barriers for holes were compared with 18 photoemission values from three groups, mostly of simple oxides on GaN. A change of insulator within one group's values was 0.63 eV off, against 1.03 eV for predicting no change, but among the metal oxides alone it was hardly better than predicting no change. Barriers for electrons failed the same check (1.6 eV off, no better than no change), and oxynitrides, the interface's own dipole and the other properties are unchecked.", "properties": {"barrier for holes": {"bar": "missed, with an error in a change of 0.63 eV, where 0.5 was allowed and predicting no change gives 1.03", "least_change_taken_as_resolved": "0.65 eV"}}, "failed": {"barrier for electrons": "an error in a change of 1.63 eV, against a bar of 0.50 and 1.60 for predicting no change"}}, "known_limit": "Against 12 measured cases on GaN and SiC, ten of this method's conduction edges were within about 0.8 eV, as often high as low. MgO's was about 3 eV too low, and that of an oxide of Al and Ti 1.5 eV too high. So a change in the barrier for electrons between insulators was no better than predicting none.", "caveats": ["By our own rule, a cell is partly crystallised if its cations' strongest Bragg peak is over half a perfect crystal's. Glassy ones have 0.15 to 0.4 of it, and some lie between.", "The hybrid's gaps of these glasses can miss those of real films by about 2 eV either way. Silica's is 9.9 eV against a measured 8.9 (Afanas'ev and Stesmans, 2000), and MgO's barriers on GaN are 2.3 eV for holes and 0.1 for electrons, against a measured 1.2 and 2.8 (Supardan and colleagues, 2019)."], "quench_ps": 13.8, "partly_crystallised": false, "density_g_cm3": 3.247, "optical_permittivity_zz": 2.747, "gap_ev": {"r2scan": 3.454, "hse06": 4.546, "dielectric_dependent_pbe0": 6.437, "dielectric_dependent_pbe0_with_vibrations": 6.272}, "cations": {"Al": {"anions_around": 4.4, "median_bond_angstrom": 1.797}, "In": {"anions_around": 5.2, "median_bond_angstrom": 2.158}}, "largest_force_left_ev_angstrom": 0.02, "structure_from_learned_potential": {"lattice_angstrom": [[11.517, 0.0, 0.0], [0.0, 11.517, 0.0], [0.0, 0.0, 11.517]], "sites_fractional": [["O", 0.9741, 0.5875, 0.305], ["O", 0.7525, 0.4694, 0.397], ["In", 0.5084, 0.1026, 0.0331], ["O", 0.3189, 0.2348, 0.3833], ["Al", 0.118, 0.3415, 0.1627], ["O", 0.1063, 0.4991, 0.1237], ["O", 0.9224, 0.2193, 0.832], ["Al", 0.8421, 0.1284, 0.9131], ["Al", 0.7795, 0.0733, 0.5658], ["O", 0.9187, 0.3632, 0.6279], ["O", 0.1467, 0.3272, 0.992], ["O", 0.7477, 0.2528, 0.2323], ["Al", 0.8735, 0.7047, 0.3001], ["Al", 0.1242, 0.5523, 0.2752], ["O", 0.5406, 0.3039, 0.0682], ["Al", 0.7219, 0.5874, 0.5141], ["O", 0.1447, 0.19, 0.2186], ["In", 0.4495, 0.4644, 0.5867], ["O", 0.6965, 0.4526, 0.6038], ["Al", 0.0766, 0.5346, 0.772], ["O", 0.123, 0.2785, 0.5304], ["O", 0.9243, 0.8467, 0.2678], ["O", 0.7583, 0.4022, 0.8346], ["Al", 0.07, 0.8907, 0.2967], ["O", 0.3947, 0.7246, 0.4159], ["O", 0.2078, 0.0719, 0.9626], ["Al", 0.3297, 0.581, 0.8543], ["O", 0.1984, 0.1781, 0.772], ["O", 0.4659, 0.9336, 0.9864], ["O", 0.2459, 0.8396, 0.0517], ["O", 0.0443, 0.6412, 0.6655], ["Al", 0.6859, 0.3558, 0.4864], ["Al", 0.8976, 0.3524, 0.7737], ["O", 0.3298, 0.3141, 0.5883], ["O", 0.1468, 0.4003, 0.3145], ["O", 0.3992, 0.1226, 0.1797], ["Al", 0.0347, 0.1367, 0.3081], ["Al", 0.8729, 0.1943, 0.1275], ["O", 0.1915, 0.8114, 0.3172], ["O", 0.6528, 0.0309, 0.6441], ["Al", 0.3032, 0.8808, 0.6532], ["O", 0.3452, 0.4716, 0.4359], ["Al", 0.826, 0.4916, 0.9409], ["In", 0.8535, 0.4612, 0.2401], ["O", 0.3764, 0.2367, 0.9275], ["O", 0.5938, 0.8709, 0.4872], ["Al", 0.4702, 0.0262, 0.2779], ["O", 0.2305, 0.7881, 0.554], ["Al", 0.3543, 0.8466, 0.9388], ["O", 0.299, 0.9152, 0.8088], ["Al", 0.2203, 0.2164, 0.9205], ["O", 0.175, 0.5876, 0.8825], ["Al", 0.5197, 0.0069, 0.5407], ["Al", 0.6853, 0.3113, 0.099], ["O", 0.9254, 0.1166, 0.5963], ["O", 0.7692, 0.437, 0.0745], ["O", 0.8993, 0.8408, 0.0315], ["O", 0.7576, 0.2057, 0.0173], ["O", 0.9598, 0.3165, 0.1628], ["O", 0.8384, 0.8979, 0.5876], ["O", 0.621, 0.6019, 0.7853], ["Al", 0.7465, 0.8671, 0.4644], ["Al", 0.6484, 0.4572, 0.7471], ["O", 0.769, 0.0151, 0.4172], ["O", 0.3676, 0.9158, 0.2914], ["O", 0.3412, 0.4774, 0.9687], ["Al", 0.5022, 0.7514, 0.52], ["Al", 0.1988, 0.2916, 0.6651], ["O", 0.0742, 0.9577, 0.1581], ["O", 0.3019, 0.3374, 0.1489], ["O", 0.9414, 0.226, 0.3898], ["Al", 0.1768, 0.0184, 0.806], ["In", 0.4831, 0.2071, 0.7711], ["O", 0.5363, 0.3331, 0.4827], ["Al", 0.5049, 0.7043, 0.7675], ["Al", 0.7878, 0.7297, 0.0531], ["Al", 0.2969, 0.2144, 0.236], ["O", 0.5097, 0.0948, 0.4102], ["O", 0.6355, 0.8176, 0.788], ["O", 0.3725, 0.9464, 0.5275], ["O", 0.4529, 0.129, 0.6179], ["In", 0.0194, 0.9672, 0.5563], ["O", 0.8036, 0.6481, 0.1786], ["O", 0.7744, 0.7203, 0.4178], ["Al", 0.7448, 0.7027, 0.7883], ["Al", 0.6602, 0.9706, 0.7897], ["O", 0.5698, 0.6173, 0.5281], ["Al", 0.1826, 0.4794, 0.9952], ["Al", 0.1427, 0.9503, 0.0248], ["O", 0.7912, 0.6585, 0.6381], ["O", 0.9595, 0.4745, 0.8576], ["O", 0.6741, 0.8185, 0.0414], ["Al", 0.2352, 0.3557, 0.4383], ["O", 0.1603, 0.9736, 0.6605], ["O", 0.4472, 0.7569, 0.142], ["O", 0.5871, 0.0917, 0.8637], ["O", 0.9229, 0.0735, 0.033], ["O", 0.5801, 0.9924, 0.1765], ["O", 0.5233, 0.3747, 0.7461], ["O", 0.7938, 0.6382, 0.9295], ["O", 0.8873, 0.7828, 0.7853], ["Al", 0.1187, 0.6895, 0.5378], ["Al", 0.4, 0.3523, 0.0345], ["Al", 0.4332, 0.2187, 0.4892], ["O", 0.7442, 0.2153, 0.4891], ["Al", 0.3096, 0.7821, 0.1952], ["O", 0.074, 0.0128, 0.3888], ["O", 0.1639, 0.5979, 0.4294], ["O", 0.8965, 0.0835, 0.2389], ["O", 0.1601, 0.4171, 0.7333], ["O", 0.0635, 0.9351, 0.8868], ["O", 0.0028, 0.7856, 0.5079], ["O", 0.2644, 0.6265, 0.2335], ["Al", 0.9193, 0.9537, 0.1386], ["Al", 0.3114, 0.6047, 0.3778], ["O", 0.8044, 0.9949, 0.8469], ["O", 0.4444, 0.7935, 0.658], ["Al", 0.7981, 0.1571, 0.3514], ["Al", 0.3047, 0.8551, 0.4207], ["Al", 0.9169, 0.8904, 0.8857], ["Al", 0.9141, 0.7489, 0.6354], ["Al", 0.5463, 0.8585, 0.0989], ["Al", 0.9698, 0.2567, 0.5385], ["O", 0.4044, 0.7123, 0.8877], ["O", 0.3971, 0.577, 0.7198]]}, "structure_after_r2scan": {"lattice_angstrom": [[11.658, -0.132, 0.169], [-0.132, 11.446, 0.088], [0.169, 0.088, 11.458]], "sites_fractional": [["O", 0.9759, 0.5879, 0.3028], ["O", 0.755, 0.4703, 0.3979], ["In", 0.5087, 0.1055, 0.0296], ["O", 0.3193, 0.2331, 0.3837], ["Al", 0.1207, 0.3409, 0.1653], ["O", 0.1127, 0.4986, 0.1253], ["O", 0.9126, 0.2222, 0.8271], ["Al", 0.8369, 0.1283, 0.9143], ["Al", 0.7816, 0.0703, 0.5666], ["O", 0.9178, 0.3691, 0.6229], ["O", 0.1511, 0.3242, 0.9949], ["O", 0.7498, 0.255, 0.2357], ["Al", 0.8741, 0.7016, 0.3004], ["Al", 0.1243, 0.5516, 0.2779], ["O", 0.5437, 0.3073, 0.0659], ["Al", 0.7215, 0.588, 0.5154], ["O", 0.1473, 0.19, 0.2199], ["In", 0.451, 0.4628, 0.5842], ["O", 0.6913, 0.452, 0.6047], ["Al", 0.0781, 0.5336, 0.7736], ["O", 0.1243, 0.2767, 0.534], ["O", 0.9229, 0.847, 0.2718], ["O", 0.7551, 0.4066, 0.8331], ["Al", 0.0678, 0.891, 0.3004], ["O", 0.3928, 0.7235, 0.4181], ["O", 0.2106, 0.0671, 0.9633], ["Al", 0.3304, 0.5811, 0.8485], ["O", 0.2, 0.1786, 0.7762], ["O", 0.4677, 0.9349, 0.9791], ["O", 0.2442, 0.8371, 0.0517], ["O", 0.0407, 0.6413, 0.67], ["Al", 0.6857, 0.355, 0.4875], ["Al", 0.8915, 0.3565, 0.7692], ["O", 0.3324, 0.3083, 0.5904], ["O", 0.1482, 0.3987, 0.3167], ["O", 0.4, 0.1226, 0.1794], ["Al", 0.0321, 0.1391, 0.308], ["Al", 0.8739, 0.1956, 0.1263], ["O", 0.1893, 0.8154, 0.3204], ["O", 0.6523, 0.0277, 0.6429], ["Al", 0.305, 0.8809, 0.6527], ["O", 0.3436, 0.4709, 0.437], ["Al", 0.8248, 0.4928, 0.939], ["In", 0.8569, 0.4578, 0.2401], ["O", 0.3796, 0.2346, 0.9294], ["O", 0.5954, 0.8709, 0.4808], ["Al", 0.471, 0.0262, 0.2754], ["O", 0.2308, 0.7859, 0.5586], ["Al", 0.3547, 0.8459, 0.9382], ["O", 0.2979, 0.9143, 0.8078], ["Al", 0.225, 0.2136, 0.9247], ["O", 0.1775, 0.585, 0.8813], ["Al", 0.5223, 0.0051, 0.5375], ["Al", 0.6854, 0.3105, 0.102], ["O", 0.9246, 0.1176, 0.5973], ["O", 0.7744, 0.435, 0.0755], ["O", 0.8936, 0.8422, 0.0349], ["O", 0.7562, 0.203, 0.0227], ["O", 0.9639, 0.3158, 0.1632], ["O", 0.8377, 0.8984, 0.5849], ["O", 0.617, 0.6027, 0.7886], ["Al", 0.7482, 0.8673, 0.4631], ["Al", 0.644, 0.4586, 0.7498], ["O", 0.7697, 0.0172, 0.4167], ["O", 0.3697, 0.9125, 0.2888], ["O", 0.3436, 0.4762, 0.963], ["Al", 0.5019, 0.7505, 0.5167], ["Al", 0.1997, 0.2915, 0.6671], ["O", 0.072, 0.9566, 0.1577], ["O", 0.3067, 0.3387, 0.1488], ["O", 0.9426, 0.2297, 0.3909], ["Al", 0.1784, 0.0174, 0.8059], ["In", 0.4829, 0.2047, 0.7676], ["O", 0.5373, 0.3325, 0.4801], ["Al", 0.5071, 0.7076, 0.7648], ["Al", 0.7833, 0.7275, 0.0559], ["Al", 0.2984, 0.2135, 0.2357], ["O", 0.5108, 0.0957, 0.4057], ["O", 0.6344, 0.8181, 0.7877], ["O", 0.3736, 0.9464, 0.5233], ["O", 0.4555, 0.1248, 0.6164], ["In", 0.021, 0.9704, 0.5615], ["O", 0.8046, 0.6453, 0.1809], ["O", 0.776, 0.7194, 0.4201], ["Al", 0.7414, 0.7042, 0.7909], ["Al", 0.6598, 0.9718, 0.7907], ["O", 0.571, 0.6185, 0.5265], ["Al", 0.188, 0.4772, 0.9954], ["Al", 0.1419, 0.9443, 0.0244], ["O", 0.79, 0.6569, 0.6412], ["O", 0.9571, 0.4739, 0.8565], ["O", 0.6694, 0.8109, 0.0409], ["Al", 0.2356, 0.353, 0.4377], ["O", 0.1628, 0.9763, 0.6595], ["O", 0.4409, 0.7569, 0.1343], ["O", 0.592, 0.0974, 0.8604], ["O", 0.9211, 0.0752, 0.0311], ["O", 0.5778, 0.9925, 0.1697], ["O", 0.5188, 0.3756, 0.7491], ["O", 0.7907, 0.6389, 0.93], ["O", 0.8844, 0.7873, 0.785], ["Al", 0.1169, 0.6897, 0.5407], ["Al", 0.4052, 0.354, 0.032], ["Al", 0.4328, 0.2162, 0.4875], ["O", 0.7444, 0.2155, 0.4932], ["Al", 0.3074, 0.7833, 0.195], ["O", 0.0696, 0.0152, 0.3892], ["O", 0.1609, 0.5956, 0.4338], ["O", 0.898, 0.0863, 0.2394], ["O", 0.1608, 0.419, 0.73], ["O", 0.0623, 0.9335, 0.8883], ["O", 0.0057, 0.7879, 0.5113], ["O", 0.2625, 0.6293, 0.2374], ["Al", 0.9197, 0.9548, 0.1406], ["Al", 0.3078, 0.6041, 0.381], ["O", 0.8016, 0.994, 0.8493], ["O", 0.4475, 0.7979, 0.6559], ["Al", 0.7998, 0.161, 0.3542], ["Al", 0.3041, 0.8541, 0.4211], ["Al", 0.9145, 0.8926, 0.8874], ["Al", 0.9132, 0.7479, 0.6372], ["Al", 0.5435, 0.8584, 0.0929], ["Al", 0.9713, 0.2597, 0.5395], ["O", 0.4028, 0.7132, 0.8838], ["O", 0.3997, 0.5791, 0.7137]]}, "run_times": ["r²SCAN and HSE06 on the channel's crystal in our DFT code (4 atoms): 11 s on 16 vCPUs (Intel Xeon).", "melt and quench of the insulator on the channel with PET-MAD, 10 runs (302 atoms): 1,565 to 1,977 s each on 16 vCPUs (AMD EPYC).", "r²SCAN relaxation of the stack in our DFT code, 10 runs (392 atoms): 258 to 489 s each on 16 vCPUs (AMD EPYC, Intel Xeon).", "melt, quench and vibrations of the glass with PET-MAD, on its energy's gradient, 6 runs (125 atoms): 4,369 to 4,657 s each on 4 vCPUs (AMD EPYC).", "r²SCAN relaxation of the glass in our DFT code, 6 runs (125 atoms): 90 to 124 s each on 16 vCPUs (AMD EPYC, Intel Xeon).", "levels of the glass in our DFT code, once with HSE06 and twice with dielectric-dependent PBE0, 6 runs (125 atoms): 134 to 302 s each on 16 vCPUs (AMD EPYC)."]}